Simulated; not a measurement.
{"formula": "Cu3Au6Ga2", "space_group": "P-1", "property": "Bader charges", "method": {"name": "r²SCAN, with Bader's analysis of the density", "program": "our DFT code", "known_error": "In our tests on over 100 crystals, our DFT code's and VASP's mean charges of an element differed by 0.01 e in the median, and by about 0.3 e at most, in perchlorates, where our DFT code's match a calculation with all the electrons."}, "notes": ["Sites are numbered by element in the order of the structure's list, and are given only where an element's atoms differ by 0.05 e or more.", "A Bader charge is not an oxidation state: in a salt it's usually smaller, and in an alloy it also counts how the atoms share the space.", "Our own script averages the atoms' charges, and gives any maximum of the density on a bond between two like atoms of a non-metal or metalloid to those atoms.", "Electrons between the atoms, as in an electride, count as an atom's unless the density has a maximum there.", "The values leave out spin–orbit coupling."], "structure": {"cell": {"a": 4.913, "b": 6.182, "c": 6.505, "alpha": 107.92, "beta": 108.21, "gamma": 97.57}, "sites": [["Cu", "1a", 0, 0, 0], ["Cu", "2i", 0.2843, 0.4513, 0.1005], ["Au", "2i", 0.1615, 0.6062, 0.7482], ["Au", "2i", 0.3771, 0.2601, 0.435], ["Au", "2i", 0.3865, 0.0883, 0.8073], ["Ga", "2i", 0.1245, 0.8082, 0.3108]], "relaxed_in": "r²SCAN", "starting_structure": "a calculated one from the Alexandria database"}, "values": {"mean_charges_e": {"Cu": 0.27, "Au": -0.35, "Ga": 0.64}, "charges_of_unlike_sites_e": {"Au1": -0.32, "Au2": -0.34, "Au3": -0.39}, "mean_basin_volumes_Å3": {"Cu": 11.4, "Au": 18.9, "Ga": 12.5}}, "ground_state": {"method": "r²SCAN", "program": "our DFT code", "energy_above_hull_meV_per_atom": 41, "magnetic_order": "none"}, "run_times": {"this_property": ["Our DFT code, r²SCAN single point with Bader charges (11 atoms, 560 k-points): 47 s on 16 vCPUs (AMD EPYC)."]}}